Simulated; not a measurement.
{"formula": "BaAu2GeTe4", "space_group": "I222", "property": "Seebeck coefficient against doping and temperature", "of": {"carriers": "holes"}, "method": {"name": "Boltzmann equation at a constant relaxation time, on r²SCAN's bands with spin–orbit coupling and without rVV10", "program": "The DFT code and BoltzTraP2 26.3.1", "known_error": "In our tests on six undoped semimetals at 300 K, it had the wrong sign in four, and missed the measured coefficients by 9 to 177 μV/K. In later tests with the DFT code on ScAs and WSi₂, whose bands overlap by over 1 eV, it had the right signs, and missed their small coefficients by up to 7 μV/K. Our only test on a doped crystal whose bands overlap by over 0.1 eV in r²SCAN was Cu₃SbSe₄, which is really a semiconductor, and there it missed measured coefficients by up to 340 μV/K."}, "notes": ["BoltzTraP2 interpolated the bands from 234 k-points that symmetry leaves distinct, and misses further points near the edges by about 1 meV.", "Each mass is that of one parabolic band with as many holes and the same conductivity or Seebeck coefficient. Those are of the holes alone, and count the undoped crystal's own among them.", "The values without an axis are for grains of all orientations side by side.", "While one sign of carrier conducts, the coefficient depends on how the relaxation time changes with energy, and not on its length. The second set of values has scattering in proportion to the density of states, which in doped crystals missed measurements by more, nearly always falling short, and sometimes had the wrong sign. Among undoped semimetals it had the measured sign in CoSi, NbP, NbAs, TaAs and ScAs, but on r²SCAN's bands not in Fe₂VAl.", "Doping only moves the Fermi level in the static crystal's bands, which is crude at 10²¹ per cm³. Phonon drag and polarons are left out, and whether the crystal can be so doped or so heated isn't calculated."], "caution": "Some of these results are doubtful; see the notes after them.", "values": {"net_doping_per_cm3": [1e+18, 1e+19, 1e+20, 1e+21], "seebeck_coefficient_microvolt_per_K": {"300 K": [7, 26, 72, 15], "600 K": [10, 21, 85, 32], "900 K": [7, 15, 73, 47]}, "seebeck_coefficient_with_scattering_by_density_of_states_microvolt_per_K": {"300 K": [-12, 3, 57, -32], "600 K": [-24, -16, 48, -32], "900 K": [-21, -17, 23, -27]}, "seebeck_coefficient_by_axis_microvolt_per_K": {"a": {"300 K": [-27, -11, 38, 27], "600 K": [-59, -49, 41, 53], "900 K": [-65, -58, 18, 73]}, "b": {"300 K": [42, 58, 81, 8], "600 K": [67, 76, 104, 19], "900 K": [67, 73, 103, 30]}, "c": {"300 K": [-13, 11, 76, 19], "600 K": [-10, 3, 80, 38], "900 K": [-12, -4, 60, 54]}}, "conductivity_over_relaxation_time_1e18_per_ohm_m_s": {"300 K": [3.1, 3.1, 6.6, 36], "600 K": [5.3, 5.3, 7.5, 35], "900 K": [7.6, 7.6, 9.0, 33]}, "conductivity_over_relaxation_time_by_axis_1e18_per_ohm_m_s": {"a": {"300 K": [2.5, 2.5, 3.4, 25], "600 K": [4.1, 4.0, 4.1, 24], "900 K": [6.0, 5.9, 5.5, 23]}, "b": {"300 K": [4.0, 4.2, 11, 51], "600 K": [6.6, 6.9, 12, 50], "900 K": [9.4, 9.6, 13, 47]}, "c": {"300 K": [2.7, 2.7, 5.9, 31], "600 K": [5.0, 5.0, 6.7, 31], "900 K": [7.3, 7.3, 8.2, 29]}}, "undoped_seebeck_coefficient_microvolt_per_K": {"300 K": 5, "600 K": 8, "900 K": 6}, "undoped_seebeck_coefficient_with_scattering_by_density_of_states_microvolt_per_K": {"300 K": -14, "600 K": -25, "900 K": -22}, "undoped_seebeck_coefficient_by_axis_microvolt_per_K": {"a": {"300 K": -29, "600 K": -60, "900 K": -66}, "b": {"300 K": 41, "600 K": 66, "900 K": 67}, "c": {"300 K": -16, "600 K": -11, "900 K": -12}}, "undoped_conductivity_over_relaxation_time_1e18_per_ohm_m_s": {"300 K": 3.1, "600 K": 5.3, "900 K": 7.6}, "undoped_conductivity_over_relaxation_time_by_axis_1e18_per_ohm_m_s": {"a": {"300 K": 2.5, "600 K": 4.1, "900 K": 6.0}, "b": {"300 K": 4.0, "600 K": 6.6, "900 K": 9.3}, "c": {"300 K": 2.7, "600 K": 5.0, "900 K": 7.3}}, "undoped_carriers_of_each_sign_per_cm3": {"300 K": 2e+19, "600 K": 4e+19, "900 K": 6.3e+19}, "fermi_level_below_the_valence_band_top_eV": {"300 K": [0.06, 0.06, 0.14, 0.54], "600 K": [0.05, 0.06, 0.13, 0.52], "900 K": [0.05, 0.05, 0.12, 0.5]}, "conductivity_mass_in_electron_masses": {"300 K": [0.37, 0.37, 0.44, 0.79], "600 K": [0.43, 0.43, 0.46, 0.81], "900 K": [0.48, 0.48, 0.51, 0.85]}, "seebeck_mass_in_electron_masses": {"300 K": [0.54, 0.55, 0.6, 0.51], "600 K": [0.56, 0.56, 0.56, 0.54], "900 K": [0.55, 0.55, 0.54, 0.53]}, "highest_power_factor_over_relaxation_time_1e10_W_per_m_K2_s": {"300 K": 3.5, "600 K": 7.3, "900 K": 11}, "doping_at_that_power_factor_per_cm3": {"300 K": 1e+20, "600 K": 2e+20, "900 K": 3e+20}, "seebeck_coefficient_at_that_power_factor_microvolt_per_K": {"300 K": 72, "600 K": 80, "900 K": 81}, "overlap_of_these_bands_eV": 0.1}, "structure": {"cell": {"a": 7.24, "b": 8.276, "c": 8.766}, "sites": [["Ba", "2a", 0, 0, 0], ["Au", "4j", 0, 0.5, 0.167], ["Ge", "2c", 0, 0, 0.5], ["Te", "8k", 0.2067, 0.1847, 0.6704]], "relaxed_in": "r²SCAN+rVV10", "starting_structure": "a calculated one from the Alexandria database"}, "ground_state": {"method": "r²SCAN+rVV10", "program": "dft", "energy_above_hull_meV_per_atom": 44, "magnetic_order": "none"}, "notes_on_the_results": {"notes": ["The undoped crystal's own electrons and holes change the coefficient by 10 μV/K or more up to 10¹⁹ per cm³ at 300 K, up to 10²⁰ at 600 K and up to 10²⁰ at 900 K, and the second set's often at heavier doping and lower temperature too. Those values hang on the overlap, and on giving electrons and holes the same relaxation time. r²SCAN can close a real gap. HSE06 gives these bands a gap of 0.11 eV.", "The bands have an overlap of 0.10 eV, against an overlap of 0.10 eV without spin–orbit coupling. A narrow gap or an overlap can change much with the method, and these results with it.", "Within 0.3 eV of their top, the valence bands have maxima at a point near k = (0.83, 0, 0) (2 valleys, in one spin–orbit branch) and at a point near k = (0.15, 0, 0.99) (2 valleys, in one spin–orbit branch, 0.04 eV lower). Here k is in the reciprocal axes of the conventional cell. Valleys with a barrier of under 15 meV between them count as one. Where the coupling parts the spins, a valley that is named for a point may lie beside it.", "If the real crystal has a gap, even HSE06 may leave it too narrow or closed, since the structure was relaxed without one, which can move the bonds that set it.", "The undoped values hang on the overlap, and the coefficient above all on the assumption that electrons and holes have the same relaxation time. At 300, 600 and 900 K the two sets disagree even in its sign, so the bands alone don't settle it.", "The highest power factor is sought among the dopings of 10¹⁷ to 10²¹ per cm³ that give the coefficient the carriers' own sign, and leave the Fermi level within 0.5 eV of the overlap. At 300, 600 and 900 K its coefficient is under 100 μV/K in size, so the carriers' own conduction of heat would leave a poor thermoelectric.", "The remaining notes are on the crystal's structure and ground state.", "The ground state's bands, in r²SCAN+rVV10, touch or overlap only slightly, and that functional can close a real gap."]}, "run_times": {"this_property": ["r²SCAN single point, 3 runs (8 atoms): from 10 s (45 k-points) to 28 s (7×7×7 k-mesh) on 4 vCPUs (AMD EPYC), summing to 52 s.", "r²SCAN single point with band energies, 2 runs (8 atoms, 192 k-points): 18 s (bands at 136 k-points) and 37 s (bands at 478 k-points) on 16 vCPUs (AMD EPYC).", "r²SCAN single point with band energies, 2 runs (8 atoms, 192 k-points, bands at 22 k-points): 25 to 26 s each on 4 vCPUs (AMD EPYC).", "r²SCAN+SOC single point with band energies, 4 runs (8 atoms, 6×6×6 k-mesh): from 41 s (bands at 30 k-points) to 69 s (bands at 96 k-points) on 16 vCPUs (AMD EPYC), summing to 3.5 min.", "BoltzTraP2, band interpolation and Boltzmann transport (8 atoms, 6 bands, 234 irreducible k-points): 8 s on 4 vCPUs (AMD EPYC).", "BoltzTraP2, band interpolation and search for valleys (8 atoms, 6 bands, 234 irreducible k-points): 7 s on 4 vCPUs (AMD EPYC).", "Together these used 78 vCPU-minutes."]}}